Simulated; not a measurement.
{"formula": "CaLa2CBi", "space_group": "P4/mmm", "property": "electric field gradients and quadrupole couplings", "method": {"name": "r²SCAN+rVV10", "program": "dft", "known_error": "In our tests on 74 crystals, 83 quadrupole couplings of various elements lay typically 10% from the measured ones, and within 25% four times in five, though small ones can be far off."}, "notes": ["The gradients are for atoms at rest. Vzz is the tensor's principal value of largest size. A coupling is the size of eQVzz/h, for the isotope's tabulated quadrupole moment Q (Stone, IAEA, INDC(NDS)-0833, 2021, and for Bi arXiv:2503.19488). The gradients are calculated with harder PAW data than usual, which can change the gradients at elements other than Bi by about a tenth.", "Spin–orbit coupling is left out, which can move the gradients at and beside Bi. In our tests it moved some heavy elements' by next to nothing, and Bi's in Bi₂Se₃ by over half."], "caution": "Some of these results are doubtful; see the notes after them.", "structure": {"cell": {"a": 5.207, "c": 5.024}, "sites": [["Ca", "1a", 0, 0, 0], ["La", "2e", 0, 0.5, 0.5], ["C", "1b", 0, 0, 0.5], ["Bi", "1c", 0.5, 0.5, 0]], "relaxed_in": "r²SCAN+rVV10", "starting_structure": "a calculated one from the Alexandria database"}, "values": {"sites": {"Ca": {"Vzz_1e21_V_per_m2": -9.77, "asymmetry": 0.0, "isotope": "43Ca", "quadrupole_coupling_size_MHz": 9.64, "highest_NQR_line_MHz": 2.07}, "La": {"Vzz_1e21_V_per_m2": -39.3, "asymmetry": 0.0, "isotope": "139La", "quadrupole_coupling_size_MHz": 196, "highest_NQR_line_MHz": 42.0}, "C": {"Vzz_1e21_V_per_m2": 1.23, "asymmetry": 0.0}, "Bi": {"Vzz_1e21_V_per_m2": -10.5, "asymmetry": 0.0, "Vzz_axis": "along c", "isotope": "209Bi", "quadrupole_coupling_size_MHz": 107, "highest_NQR_line_MHz": 17.8}}}, "ground_state": {"method": "r²SCAN+rVV10", "program": "dft", "energy_above_hull_meV_per_atom": 30, "magnetic_order": "none"}, "notes_on_the_results": {"notes": ["By Löwdin's projections, Bi's p orbital along the axis of Vzz holds 1.27 electrons, and the two across it 1.30 each on average. These counts move charge from anions to cations, so they compare only between sites with like neighbours, and to about 0.03 electron. In our tests an imbalance of under 0.2 electron followed the gradient poorly.", "At Ca, La and C, a coarser mesh of k-points may change the gradient by up to a quarter, or by 0.04 × 10²¹ V/m² where it is small."]}, "run_times": {"this_property": ["r²SCAN+rVV10 single point with electric field gradients (5 atoms, 2,816 k-points, 800 eV cutoff): 20 s on 16 vCPUs (AMD EPYC).", "r²SCAN+rVV10 single point with electric field gradients (5 atoms, 1,296 k-points, 800 eV cutoff): 43 s on 4 vCPUs (AMD EPYC).", "r²SCAN+rVV10 single point (5 atoms, 640 k-points): 15 s on 4 vCPUs (AMD EPYC).", "Together these used 9.2 vCPU-minutes."]}}